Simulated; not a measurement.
{"series": "Core levels of the products of the adsorption of fluorinating gases on bare monoclinic HfO₂(-111)", "what_changes": "the gas", "about": "These values are gathered from the members' own records, and the series may have further members that aren't given here. A pair of members is compared in the methods that have both. The methods disagree on it if two put it in opposite orders, each by more than any stated margin, and it's otherwise too close to tell if one is within that margin. Signs are counted likewise. A percentage is null where the mean size is within the margin. Agreement between methods doesn't show that they're right.", "quantities": [{"quantity": "F 1s binding energy from the clean face's vacuum level, in eV", "methods_and_checks": ["Plane-wave PAW DFT in VASP 6.6.1, as the difference of total energies with and without a core hole, corrected on a surface for the hole's periodic images. Each functional takes the same structure, which r²SCAN+rVV10 in our DFT code relaxed, mostly from a learned potential's proposal. Each element's binding energies are tied to one measured line, so the functionals' agreement on their size shows little, and it's their changes between members that test them. The runs have a frozen core, and on our test molecules r²SCAN's 2p shifts of Al, Si, P and S were on average 6 to 7% larger than all-electron PySCF's, by up to 0.6 eV, and some metals' were off by as large a share or more. A small shift whose initial- and final-state parts nearly cancel can be off by a larger one. A member with unlike atoms of an element gives the sort that its note names. Unless the quantity names an element, that atom can be of another element from one member to the next, as the one that binds comes first. Outside metals each face has its own zero, its vacuum level, so a change of binding energy between faces includes that of their potentials, and spectra wouldn't show it as it stands. Members can differ in their site and coverage, and their own records have the known errors."], "members": [{"member": "HF", "note": "1s of F, bonded to Hf of the surface; its sort is unchecked against measurements", "r²SCAN": 689.18, "HSE06": 689.09, "PBEsol": 689.23}, {"member": "F2", "note": "1s of F, bonded to 3 Hf of the surface; its sort is unchecked against measurements", "r²SCAN": 689.3, "HSE06": 689.19, "PBEsol": 689.33}, {"member": "NF3", "note": "1s of F, bonded to 2 Hf of the surface; its sort is unchecked against measurements", "r²SCAN": 690.41, "HSE06": 690.37, "PBEsol": 690.39}, {"member": "SF4", "note": "1s of F, bonded to Hf of the surface; its sort is unchecked against measurements", "r²SCAN": 689.34, "HSE06": 689.26, "PBEsol": 689.36}, {"member": "ClF3", "note": "1s of F, bonded to 3 Hf of the surface; its sort is unchecked against measurements", "r²SCAN": 690.76, "HSE06": 690.69, "PBEsol": 690.7}, {"member": "XeF2", "note": "1s of F, bonded to 2 Hf of the surface; its sort is unchecked against measurements", "r²SCAN": 690.26, "HSE06": 690.18, "PBEsol": 690.24}], "agreement": {"margin": 0.1, "all methods": {"on_each_member's_sign": {"agree": 6, "disagree": 0}, "on_each_pair's_order": {"agree": 13, "disagree": 0, "too_close_to_tell": 2}}, "HSE06 against r²SCAN": {"on_each_member's_sign": {"agree": 6, "disagree": 0}, "on_each_pair's_order": {"agree": 13, "disagree": 0, "too_close_to_tell": 2}, "mean_difference": -0.0783, "mean_absolute_difference_as_percent_of_the_mean_size": 0.0, "mean_absolute_difference_in_changes_between_members_as_percent_of_their_mean_size": 3.4}, "PBEsol against r²SCAN": {"on_each_member's_sign": {"agree": 6, "disagree": 0}, "on_each_pair's_order": {"agree": 13, "disagree": 0, "too_close_to_tell": 2}, "mean_difference": 0.0, "mean_absolute_difference_as_percent_of_the_mean_size": 0.0, "mean_absolute_difference_in_changes_between_members_as_percent_of_their_mean_size": 6.1}}}, {"quantity": "shift of the named atom's line from the free molecule's, in eV", "methods_and_checks": ["Plane-wave PAW DFT in VASP 6.6.1, as the difference of total energies with and without a core hole, corrected on a surface for the hole's periodic images. Each functional takes the same structure, which r²SCAN+rVV10 in our DFT code relaxed, mostly from a learned potential's proposal. Each element's binding energies are tied to one measured line, so the functionals' agreement on their size shows little, and it's their changes between members that test them. The runs have a frozen core, and on our test molecules r²SCAN's 2p shifts of Al, Si, P and S were on average 6 to 7% larger than all-electron PySCF's, by up to 0.6 eV, and some metals' were off by as large a share or more. A small shift whose initial- and final-state parts nearly cancel can be off by a larger one. A member with unlike atoms of an element gives the sort that its note names. Unless the quantity names an element, that atom can be of another element from one member to the next, as the one that binds comes first. Outside metals each face has its own zero, its vacuum level, so a change of binding energy between faces includes that of their potentials, and spectra wouldn't show it as it stands. Members can differ in their site and coverage, and their own records have the known errors."], "members": [{"member": "HF", "note": "1s of F, bonded to Hf of the surface; counted from free HF's F bonded to H; its sort is unchecked against measurements", "r²SCAN": -5.13, "HSE06": -5.22, "PBEsol": -5.08}, {"member": "F2", "note": "1s of F, bonded to 3 Hf of the surface; counted from free F2's F bonded to F; its sort is unchecked against measurements", "r²SCAN": -7.45, "HSE06": -7.54, "PBEsol": -7.51}, {"member": "NF3", "note": "1s of F, bonded to 2 Hf of the surface; counted from free NF3's F bonded to N; its sort is unchecked against measurements", "r²SCAN": -4.38, "HSE06": -4.48, "PBEsol": -4.38}, {"member": "SF4", "note": "2p3/2 of S in F3S, bonded to 3 F, and to O of the surface; counted from free SF4's S bonded to 4 F; its own record has a doubt; its sort is unchecked against measurements. Its energy was slow to settle, probably as electrons drifted into a level that the hole pulls down, so every functional's value may include some or all of that transfer.", "r²SCAN": -2.81, "HSE06": -2.65, "PBEsol": -2.82}, {"member": "XeF2", "note": "3d5/2 of Xe, bonded to Hf of the surface; counted from free XeF2's Xe bonded to 2 F; its sort is unchecked against measurements", "r²SCAN": -3.8, "HSE06": -4.04, "PBEsol": -3.72}], "agreement": {"margin": 0.1, "all methods": {"on_each_member's_sign": {"agree": 5, "disagree": 0}, "on_each_pair's_order": {"agree": 10, "disagree": 0}}, "HSE06 against r²SCAN": {"on_each_member's_sign": {"agree": 5, "disagree": 0}, "on_each_pair's_order": {"agree": 10, "disagree": 0}, "mean_difference": -0.072, "mean_absolute_difference_as_percent_of_the_mean_size": 2.9, "mean_absolute_difference_in_changes_between_members_as_percent_of_their_mean_size": 7.6}, "PBEsol against r²SCAN": {"on_each_member's_sign": {"agree": 5, "disagree": 0}, "on_each_pair's_order": {"agree": 10, "disagree": 0}, "mean_difference": 0.012, "mean_absolute_difference_as_percent_of_the_mean_size": 0.8, "mean_absolute_difference_in_changes_between_members_as_percent_of_their_mean_size": 3.2}}}, {"quantity": "shift from the substrate's own line, of a surface atom that the species has changed, in eV", "methods_and_checks": ["Plane-wave PAW DFT in VASP 6.6.1, as the difference of total energies with and without a core hole, corrected on a surface for the hole's periodic images. Each functional takes the same structure, which r²SCAN+rVV10 in our DFT code relaxed, mostly from a learned potential's proposal. Each element's binding energies are tied to one measured line, so the functionals' agreement on their size shows little, and it's their changes between members that test them. The runs have a frozen core, and on our test molecules r²SCAN's 2p shifts of Al, Si, P and S were on average 6 to 7% larger than all-electron PySCF's, by up to 0.6 eV, and some metals' were off by as large a share or more. A small shift whose initial- and final-state parts nearly cancel can be off by a larger one. A member with unlike atoms of an element gives the sort that its note names. Unless the quantity names an element, that atom can be of another element from one member to the next, as the one that binds comes first. Outside metals each face has its own zero, its vacuum level, so a change of binding energy between faces includes that of their potentials, and spectra wouldn't show it as it stands. Members can differ in their site and coverage, and their own records have the known errors."], "members": [{"member": "HF", "note": "4f7/2 of surface Hf bonded to 6 O, and to F of the species; its sort is unchecked against measurements", "r²SCAN": -0.04, "HSE06": -0.03, "PBEsol": -0.04}, {"member": "F2", "note": "4f7/2 of surface Hf bonded to 6 O, and to F of the species; its sort is unchecked against measurements", "r²SCAN": -0.01, "HSE06": 0.0, "PBEsol": 0.01}, {"member": "NF3", "note": "4f7/2 of surface Hf bonded to 6 O, and to F of the species; its sort is unchecked against measurements", "r²SCAN": 0.17, "HSE06": 0.17, "PBEsol": 0.17}, {"member": "SF4", "note": "4f7/2 of surface Hf bonded to 6 O, and to F of the species; its sort is unchecked against measurements", "r²SCAN": 0.12, "HSE06": 0.14, "PBEsol": 0.13}, {"member": "ClF3", "note": "4f7/2 of surface Hf bonded to 5 O, and to 2 F of the species; its sort is unchecked against measurements", "r²SCAN": 0.28, "HSE06": 0.3, "PBEsol": 0.26}, {"member": "XeF2", "note": "4f7/2 of surface Hf bonded to 5 O, and to 2 F of the species; its sort is unchecked against measurements", "r²SCAN": 0.04, "HSE06": 0.08, "PBEsol": 0.04}], "agreement": {"margin": 0.1, "all methods": {"on_each_member's_sign": {"agree": 3, "disagree": 0, "too_close_to_tell": 3}, "on_each_pair's_order": {"agree": 8, "disagree": 0, "too_close_to_tell": 7}}, "HSE06 against r²SCAN": {"on_each_member's_sign": {"agree": 3, "disagree": 0, "too_close_to_tell": 3}, "on_each_pair's_order": {"agree": 9, "disagree": 0, "too_close_to_tell": 6}, "mean_difference": 0.0167, "mean_absolute_difference_as_percent_of_the_mean_size": 15.2, "mean_absolute_difference_in_changes_between_members_as_percent_of_their_mean_size": 10.8}, "PBEsol against r²SCAN": {"on_each_member's_sign": {"agree": 3, "disagree": 0, "too_close_to_tell": 3}, "on_each_pair's_order": {"agree": 9, "disagree": 0, "too_close_to_tell": 6}, "mean_difference": 0.00167, "mean_absolute_difference_as_percent_of_the_mean_size": 7.6, "mean_absolute_difference_in_changes_between_members_as_percent_of_their_mean_size": 10.4}}}]}